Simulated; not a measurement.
{"step": "Si3H8* → SiH3SiHSiH3* + H*", "covered_by": "W*, 23 in the cell, or 18.5 a nm²", "face": "tetragonal WSi₂(112)", "about": "Part of a network of reactions for the thermal atomic layer deposition of WSi2 on itself. The slab was cut from the crystal at rev-vdW-DF2's lattice (a = 3.226, c = 7.858 Å), and is 8.4 Å thick, with its lowest 57% of atoms held and Si outermost. In rev-vdW-DF2 it had the lowest surface energy of 19 endings of 9 low-index faces that aren't polar, each in its smallest cell, at chemical potentials midway between those of the film's equilibria with its two neighbouring solids. In rev-vdW-DF2's tests of this slab with Cl, CO and an adatom, a finer k-mesh than the energies' moved an energy of adsorption by up to 0.005 eV (0.3%), a wider cell (where the site was the same) by 0.04 eV (2.4%), and more held layers by 0.09 eV (5.5%), where the percentages are of those energies' mean size. Its outer atoms shift off their symmetric places, in patterns that lie within 0.02 eV a cell of one another. The film is taken to be this form of the crystal, though it may grow in another, or be amorphous.", "method": "Plane-wave PAW DFT in our DFT code. rev-vdW-DF2 made the structures and vibrations, from starts that learned potentials proposed, and r²SCAN+rVV10, optB88-vdW and RPBE are single points on those structures. optB88-vdW is close kin to rev-vdW-DF2, so their agreement shows little. RPBE has no dispersion, so it binds large fragments too weakly, to the slab and to each other. A star marks what is adsorbed. Energies are electronic, with no zero-point energy unless they say so. PET-MAD ran with D3 dispersion. The slab is W24Si60, with its lowest 48 atoms held, in a cell of 1.24 nm² by 27.5 Å, with a dipole correction. Its k-mesh is 2×2 shifted for structures and 3×3 for energies, which are extrapolated from a Gaussian smearing of 0.2 eV. Each energy had a search for lower electronic states. rev-vdW-DF2's also tested for a magnet, and the other methods have spin only where it found one. In a bond or a structure the slab's atoms are marked (s) and the layer's (l), and z is from the slab's highest atom under the layer alone. Atoms count as bonded within 1.22 times the sum of their covalent radii plus 0.1 Å, and hollows of different stacking aren't told apart. Wavenumbers are with the slab held still, so by the reduced mass the stretch of a bond to one of its atoms is too low, by up to about half where that atom is much the lighter. The layer is held still too, so the stretch of a heavy atom's bond to one of its light atoms can be several times too low. The layer serves as the surface. Its atoms stay near their places in the lowest arrangement found in which all touch the slab, and none of the slab's moves by over about 1.8 Å. Each energy is taken against that layer alone. Whatever the equation names is added to the whole layer. Whether such a layer would form, or last at a process's temperature, isn't tested here. Each reactant and product is at its lowest found, in a cell of its own with the whole layer.", "the_layer_alone_in_rev-vdW-DF2": {"copies_by_their_bonds": {"W to 1 Si": 8, "W to 5 Si and 2 W": 5, "W to 2 Si": 4, "W to 3 Si and 1 W": 3, "W to 2 Si and 1 W": 2, "W to 5 Si and 1 W": 1}, "contacts_of_bonding_length_between_copies": {"W–W": 73}}, "search": "The learned potential PET-MAD began 18 scans and 40 guesses with the bonds half made, and refined the lowest. DFT tried 2 of its lowest paths, and a lower one may exist. Moves between sites are taken to be faster than the step.", "known_errors": ["Against 15 barriers of small molecules on Ru, Rh, Ir and NiAl, derived from measurements (three are those of functionals that match molecular beams, one of them RPBE), the mean absolute error was 0.41 eV (46% of the mean size) in rev-vdW-DF2, 0.50 (55%) in r²SCAN+rVV10, 0.35 (39%) in optB88-vdW and 0.16 (18%) in RPBE. On average rev-vdW-DF2 put the 7 from the gas 0.56 eV (77%) too low, the 5 splittings on the surface 0.29 eV (31%) too low and the 3 recombinations 0.28 eV (22%) too high. In rev-vdW-DF2, 29 differences between them of over 0.2 eV (0.87 on average) were 58% off, and 86% had the right sign. So rev-vdW-DF2 missed our pass mark (0.2 eV and 25%, with differences under 50% off and 85% right in sign). RPBE met it. Trends between faces are barely tested. No measured case had a halogen, a precursor or a large ligand, or was on Mo or a silicide.", "That check is of clean faces. Among spectators only two values were checked, water's binding among O on Ru and CO's barrier to burning among O on Rh (with 0.44 of a layer, against the measured 0.5), and the mean absolute error was 0.18 eV (20% of the mean size) in rev-vdW-DF2, 0.33 (37%) in r²SCAN+rVV10, 0.18 (21%) in optB88-vdW and 0.27 (30%) in RPBE. These are too few for a pass.", "A lower arrangement may exist. A fragment that is no step's reactant has seldom had such a start.", "Of 161 random states and tops on covered faces, a search twice as long from another seed found one lower by over 0.1 eV for 29 (18%), by 1.12 eV at most, and only a higher one for 25. It found one for 1 of the 2 that had none.", "In 14 random cases with no spin in the narrower cells, VASP's r²SCAN+rVV10 gave the saddles' heights over their two ends within 0.008 eV of this program's on average (1.0% of their mean size), and 0.04 eV at worst."], "outcome": "On the lowest proposed path DFT couldn't converge this step's saddle, so the barrier is only an estimate, which may be too high or too low. The top is no stationary point: DFT relaxed it with its reacting coordinates held where PET-MAD's path was highest, and with springs on any other bond within the adsorbate that was about to part. ", "top_above_the_free_molecule_eV": {"clean": {"rev-vdW-DF2": -0.23, "r²SCAN+rVV10": -0.2, "optB88-vdW": -0.24, "RPBE": 0.7}}, "top_above_the_products_eV": {"clean": {"rev-vdW-DF2": 1.63, "r²SCAN+rVV10": 1.81, "optB88-vdW": 1.69, "RPBE": 1.73}}, "in_rev-vdW-DF2": {"apart": {"H*": "H to 2 W", "SiH3SiHSiH3*": "Si to 3 W (×2); H to 1 W (×4); Si to 2 W"}, "at_the_top": {"bonds_to_the_slab_Å": {"Si1–W(l)": [2.42, 2.68, 2.7, 3.15], "H2–W(l)": [1.85], "H4–W(l)": [1.82], "Si5–W(l)": [2.47, 2.57, 2.76, 2.93], "H6–W(l)": [1.84], "Si8–W(l)": [2.5, 2.63], "H10–W(l)": [1.86]}, "own_bonds_Å": {"Si1–H2": 1.77, "Si1–H3": 1.5, "Si1–H4": 1.77, "Si1–Si5": 2.8, "Si5–H7": 1.5, "Si5–Si8": 2.8, "Si8–H9": 1.5, "Si8–H10": 1.75, "Si8–H11": 1.5}, "bader_charge_e": -1.29, "bader_charges_e": {"Si1": 1.17, "Si5": 0.55, "Si8": 1.52}, "work_function_eV": {"the_layer_alone": 4.53, "with_it": 4.69}, "wavenumbers_cm-1": "639i 92 132 183 190 219 260 318 335 345 376 404 425 433 483 553 586 602 623 668 702 905 976 989 1020 1468 1524 1541 1646 2062 2093 2095 2115", "structure_Å": "Si1 0.00 0.00 4.00; H2 0.34 1.73 4.12; H3 0.09 -0.05 5.50; H4 -1.60 -0.72 4.23; Si5 1.57 -2.32 3.97; H6 3.61 -2.90 3.83; H7 1.78 -2.17 5.45; Si8 1.13 -5.04 4.47; H9 0.28 -5.38 5.66; H10 1.26 -6.69 3.92; H11 2.54 -4.92 4.99; W(l) -1.08 0.93 1.20; W(l) 1.21 -0.79 2.07; W(l) 0.93 1.90 2.37; W(l) -1.94 -1.11 2.49; W(l) 2.14 -3.42 1.31; W(l) 3.76 -1.78 2.38; W(l) -0.01 -3.83 2.61; W(l) 1.15 -6.23 2.13"}}, "notes": ["Si3H8* has no energy on this layer, as no state was found in which both stay whole.", "Where a top lies below the reactants or the products, the barrier is only the rise to the higher of those."], "doubts": ["Some of these results are doubtful; see the notes after them."], "notes_on_the_results": {"doubts": ["In rev-vdW-DF2 1 of 2 starts of SiH3SiHSiH3* didn't stay as they were. The lowest of those became 2 SiH3* + SiH*, 2.19 eV below the given state, which may be short-lived.", "The layer itself may not last. In rev-vdW-DF2 a structure of it in which a copy rose out of contact with the slab lay 0.14 eV lower, and was set aside."]}, "run_times": ["a search for a fragment's layers with the learned potential PET-MAD (112 atoms): 5,081 s on 16 vCPUs (AMD EPYC).", "anneals by molecular dynamics, and relaxations with a learned potential, and not DFT (107 atoms): 39 s on one shared H100.", "relaxations with a learned potential, and not DFT (107 atoms): 2 s on one shared H100.", "rev-vdW-DF2 relaxation of a slab in our DFT code, 5 runs (107 atoms): 140 to 256 s each on 16 vCPUs (AMD EPYC).", "rev-vdW-DF2 single point on a slab in our DFT code, with a search for lower electronic states, 4 runs (107 to 118 atoms): 27 to 689 s each on 16 vCPUs (AMD EPYC, Intel Xeon).", "a search for a fragment's poses with the learned potential PET-MAD (118 atoms): 2,422 s on 16 vCPUs (Intel Xeon).", "a search for a step's saddles with the learned potential PET-MAD (118 atoms): 2,209 s on 16 vCPUs (AMD EPYC).", "rev-vdW-DF2 search for a saddle and its ends in our DFT code, with the learned potential PET-MAD choosing the steps (118 atoms): 2,606 s on 16 vCPUs (Intel Xeon).", "r²SCAN+rVV10 single point on a slab in our DFT code, with a search for lower electronic states, 2 runs (107 to 118 atoms): 162 to 396 s each on 16 vCPUs (AMD EPYC, Intel Xeon).", "optB88-vdW single point on a slab in our DFT code, with a search for lower electronic states, 2 runs (107 to 118 atoms): 53 to 71 s each on 16 vCPUs (AMD EPYC).", "RPBE single point on a slab in our DFT code, with a search for lower electronic states, 2 runs (107 to 118 atoms): 41 to 47 s each on 16 vCPUs (AMD EPYC).", "rev-vdW-DF2 force constants of an adsorbate by finite differences in our DFT code, 2 runs (118 atoms): 930 to 1,661 s each on 16 vCPUs (Intel Xeon)."]}